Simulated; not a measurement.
{"formula": "Pt2AuB", "space_group": "R-3m", "property": "Bader charges", "method": {"name": "r²SCAN, with Bader's analysis of the density", "program": "our DFT code", "known_error": "In our tests on over 100 crystals, our DFT code's and VASP's mean charges of an element differed by 0.01 e in the median, and by about 0.3 e at most, in perchlorates, where our DFT code's match a calculation with all the electrons."}, "notes": ["A Bader charge is not an oxidation state: in a salt it's usually smaller, and in an alloy it also counts how the atoms share the space.", "Our own script averages the atoms' charges, and gives any maximum of the density on a bond between two like atoms of a non-metal or metalloid to those atoms.", "Electrons between the atoms, as in an electride, count as an atom's unless the density has a maximum there.", "The values leave out spin–orbit coupling."], "values": {"mean_charges_e": {"Pt": -0.17, "Au": -0.1, "B": 0.44}, "mean_basin_volumes_Å3": {"Pt": 16.6, "Au": 19.1, "B": 5.8}}, "structure": {"cell": {"a": 3.278, "c": 18.696}, "sites": [["Pt", "6c", 0, 0, 0.2231], ["Au", "3a", 0, 0, 0], ["B", "3b", 0, 0, 0.5]], "relaxed_in": "r²SCAN", "starting_structure": "a calculated one from the Alexandria database"}, "ground_state": {"method": "r²SCAN", "program": "our DFT code", "energy_above_hull_meV_per_atom": 67, "magnetic_order": "none"}, "run_times": {"this_property": ["Our DFT code, r²SCAN single point with Bader charges (4 atoms, 4,000 k-points): 20 s on 4 vCPUs (AMD EPYC)."]}}